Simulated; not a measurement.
{"formula": "Rb2PbNpS4", "space_group": "P2/m", "property": "orbital make-up of the electronic states", "method": {"name": "r²SCAN+rVV10, with Löwdin's projections of the states", "program": "our DFT code", "known_error": "In our tests on 61 crystals, our DFT code and VASP agreed within 0.05 eV on a centre and 1 point on a share nine times in ten, but another choice of orbitals often changes a share by 10 to 60% of itself, and typically moves a centre by 0.1 eV, or by 0.3 for an early metal's d and 0.7 for a metal's p."}, "notes": ["Our DFT code projects the states on free atoms' orbitals, made orthogonal by Löwdin's method, and our own script averages over energy, so counts and shares are approximate.", "A shell's centre is the mean energy of the middle 80% of its filled states, over all its element's atoms, and its marks are the means around their 10% and 90% points. Its count includes its share of the bonds, so a formally empty shell has one too.", "Energies are from the valence-band top, and states are counted down to −12 eV, or −17 for Rb 4p, Pb 6s, Pb 6p, Np 6d and S 3p. A shell may have gaps between its marks, so its centre is a mean and needn't be a level. Weight in a distant band can pull a mark far out, and the centre too.", "In reality the 5f states of Np are much changed by spin–orbit coupling and by correlation, which are left out, so their figures are only a rough guide.", "The shares of the highest filled and the lowest empty state are means over any states that are degenerate with them. Those within 0.3 eV can differ, since a flatter band nearby can outweigh that state.", "The rest of the states lies in shells that aren't named, such as most elements' outer s, or in no orbital, as between the atoms. Most metals' empty p shells aren't projected on, so their neighbours' counts and shares take in part of that weight.", "The d shell of Np is wide enough to take in part of the neighbours' states, so its weight in the filled states can be too high.", "These states are calculated without spin–orbit coupling, which would split Pb 6p and Rb 4p.", "The remaining notes are on the crystal's structure and ground state.", "A partly filled 5f shell has several states in r²SCAN, and a calculation can end in one that is up to 0.1 eV per atom above the lowest, with another gap and another ranking of the magnetic orders.", "The ground state's moments on neptunium are the spins alone, without the orbital moments that spin–orbit coupling brings. The real moments on neptunium, and their order, may be quite different, or they may vanish.", "r²SCAN puts the filled 5f levels of neptunium too high and the empty ones too low, so the real gap may be much wider than r²SCAN's.", "r²SCAN+rVV10 can choose the wrong magnetic order, or give one to a crystal that really has none."], "values": {"filled_shells": {"Rb 4p": {"electrons_per_atom": 6.0, "centre_eV": -10.86, "lower_mark_eV": -11.6, "upper_mark_eV": -10.3}, "Pb 6s": {"electrons_per_atom": 1.9, "centre_eV": -6.46, "lower_mark_eV": -9.1, "upper_mark_eV": -0.7}, "Pb 6p": {"electrons_per_atom": 1.5, "centre_eV": null, "lower_mark_eV": null, "upper_mark_eV": -1.7}, "Np 6d": {"electrons_per_atom": 2.3, "centre_eV": null, "lower_mark_eV": null, "upper_mark_eV": -1.4}, "Np 5f": {"electrons_per_atom": 3.9, "centre_eV": -0.92, "lower_mark_eV": -2.0, "upper_mark_eV": -0.3}, "S 3p": {"electrons_per_atom": 4.8, "centre_eV": -2.07, "lower_mark_eV": -3.4, "upper_mark_eV": -0.9}}, "shares_within_0.3_eV_of_the_valence_band_top_percent": {"S 3p": 48, "Np 5f": 36, "Pb 6s": 10, "Np 6d": 3, "Pb 6p": 1, "the rest": 3}, "shares_within_0.3_eV_of_the_conduction_band_bottom_percent": {"Np 5f": 81, "S 3p": 13, "Np 6d": 2, "Pb 6p": 1, "the rest": 4}, "shares_of_the_highest_filled_state_percent": {"S 3p": 60, "Np 5f": 23, "Pb 6s": 14, "the rest": 3}, "shares_of_the_lowest_empty_state_percent": {"Np 5f": 85, "S 3p": 8, "Np 6d": 3, "Pb 6p": 1, "Pb 6s": 1, "the rest": 2}}, "structure": {"cell": {"a": 7.336, "b": 4.165, "c": 7.888, "beta": 107.23}, "sites": [["Rb", "1a", 0, 0, 0], ["Rb", "1e", 0.5, 0.5, 0], ["Pb", "1f", 0, 0.5, 0.5], ["Np", "1g", 0.5, 0, 0.5], ["S", "2m", 0.2625, 0, 0.6989], ["S", "2n", 0.2879, 0.5, 0.3055]], "relaxed_in": "r²SCAN+rVV10", "starting_structure": "a calculated one from the Alexandria database"}, "ground_state": {"method": "r²SCAN+rVV10", "program": "our DFT code", "energy_above_hull_meV_per_atom": 0, "magnetic_order": "antiferromagnetic"}, "notes_on_the_results": {"notes": ["Part of Pb 6p lies far down, among the s bands, which pull its lower mark down to −11.9 eV, and can pull its centre too, which comes out at −3.83 eV, so neither is given as a value.", "Part of Np 6d lies far down, among the s bands, which pull its lower mark down to −12.1 eV, and can pull its centre too, which comes out at −4.23 eV, so neither is given as a value.", "The highest energy at which Rb 4p holds most of the states is −10.08 eV, and the next band begins 2.45 eV above that."]}, "run_times": {"this_property": ["Our DFT code, r²SCAN+rVV10 single point with density of states (16 atoms, 54 k-points, 390-point k-mesh for the density of states, spin-polarised): 74 s on 16 vCPUs (AMD EPYC)."]}}